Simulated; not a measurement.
{"formula": "La2MgAu4Ge3", "space_group": "P-4m2", "property": "relaxed structure and formation energy", "method": {"name": "r²SCAN", "program": "our DFT code", "known_error": "On alloys and other crystals with few anions or none in our tests, it missed measured formation enthalpies by 0.05 eV per atom and volumes by 1.5% on average. Its competing phases and elements may have used any of our builds. Put on one zero, their energies agreed within 0.13 meV per atom in nine of ten, but about one magnetic run in fifty ended in another state."}, "notes": ["A learned potential took the relaxation's first steps, and DFT finished it. No distortion of lower symmetry was looked for, except any that an order of spins or orbitals brings, so the crystal may be unstable against one.", "The values with spin–orbit coupling rest on a further run, with no atom moved. All the others leave it out. In our tests on six compounds, our DFT code and VASP differed by 0.01 eV per atom on average in the coupling's effect on the formation energy.", "The hull is built from a list of measured and predicted phases of these elements, in the same method. Most of those were relaxed by a learned potential and then loosely by DFT, which in a few left the potential's cell as it was.", "In our tests the cohesive energies of 22 transition metals missed by 0.4 eV per atom on average, and a compound carries its elements' errors in proportion.", "The states at the Fermi level are averaged over about 0.1 eV.", "A label such as Au1 counts that element's sites, in the structure's order.", "The formation energy is relative to double hcp La, hcp Mg, fcc Au and diamond Ge.", "Our list of phases has no other structure of this formula, so none was compared."], "structure": {"cell": {"a": 4.392, "c": 11.025}, "sites": [["La", "2g", 0, 0.5, 0.2668], ["Mg", "1a", 0, 0, 0], ["Au", "1c", 0.5, 0.5, 0.5], ["Au", "1d", 0, 0, 0.5], ["Au", "2g", 0, 0.5, 0.8629], ["Ge", "1b", 0.5, 0.5, 0], ["Ge", "2g", 0, 0.5, 0.635]], "relaxed_in": "r²SCAN", "before_relaxation": {"source": "a calculated one from the Alexandria database", "space_group": "P-4m2", "cell": {"a": 4.43, "c": 11.087}, "sites": [["La", "2g", 0, 0.5, 0.268], ["Mg", "1a", 0, 0, 0], ["Au", "1c", 0.5, 0.5, 0.5], ["Au", "1d", 0, 0, 0.5], ["Au", "2g", 0, 0.5, 0.864], ["Ge", "1b", 0.5, 0.5, 0], ["Ge", "2g", 0, 0.5, 0.6358]]}}, "values": {"formation_energy_eV_per_atom": -0.708, "energy_above_hull_meV_per_atom": 31, "cohesive_energy_eV_per_atom": 4.2, "band_gap_eV": 0.0, "states_at_fermi_level_per_eV_per_atom": 0.33, "unenhanced_sommerfeld_coefficient_mJ_per_K2_per_mol_of_atoms": 0.78, "density_g_per_cm3": 10.21, "volume_Å3_per_atom": 21.26, "magnetic_order": "none", "formation_energy_with_spin_orbit_eV_per_atom": -0.729, "band_gap_with_spin_orbit_eV": 0.0, "states_at_fermi_level_with_spin_orbit_per_eV_per_atom": 0.33, "dimensions_of_bonding": 3, "is_polar": false, "nearest_neighbours_Å": {"Au–Ge": 2.51, "Mg–Au": 2.67, "La–Ge": 3.29}, "neighbours": {"La": "6 Ge (4 at 3.29 and 2 at 3.67 Å), 8 Au (4 at 3.38 and 4 at 3.42 Å) and 2 Mg at 3.67 Å [1 more Ge at 4.06 Å]", "Mg": "4 Au at 2.67 Å, 4 Ge at 3.11 Å and 4 La at 3.67 Å [distorted cuboctahedron]", "Au1 and Au2": "4 Ge at 2.65 Å, 4 Au at 3.11 Å and 4 La at 3.38 Å", "Au3": "3 Ge (1 at 2.51 and 2 at 2.67 Å), 2 Mg at 2.67 Å and 4 La at 3.42 Å", "Ge1": "4 Au at 2.67 Å, 4 Mg at 3.11 Å and 4 La at 3.67 Å [distorted cuboctahedron]", "Ge2": "5 Au (1 at 2.51 and 4 at 2.65 Å) and 4 La at 3.29 Å"}, "lowest_mixture_of_other_formulas": [{"formula": "La3Au4Ge4", "space_group": "C2/m", "share_of_atoms": 0.55, "formation_energy_eV_per_atom": -0.829, "structure_is_from": "Alexandria"}, {"formula": "LaAu2Ge2", "space_group": "I4/mmm", "share_of_atoms": 0.25, "formation_energy_eV_per_atom": -0.643, "structure_is_by_analogy": true}, {"formula": "MgAu", "space_group": "Pm-3m", "share_of_atoms": 0.2, "formation_energy_eV_per_atom": -0.61, "structure_is_from": "the Materials Project"}], "energy_above_that_mixture_meV_per_atom": 31}, "notes_on_the_results": {"notes": ["No lower state came from starting with parallel or opposed spins."]}, "run_times": {"relaxation_and_ground_state": ["The learned potential PET-MAD, first guess at the structure, which DFT may not use (10 atoms): 13 s on 4 vCPUs (AMD EPYC).", "Our DFT code, r²SCAN single point, 9 runs: from 14 s (10 atoms, 144 k-points, spin-polarised, light settings) to 49 s (20 atoms, 72 k-points, spin-polarised, light settings) on 4 vCPUs (AMD EPYC), summing to 4.2 min.", "Our DFT code, r²SCAN single point, 2 runs (20 atoms, 72 k-points, spin-polarised, light settings): 20 to 31 s each on 16 vCPUs (AMD EPYC).", "Our DFT code, r²SCAN relaxation (10 atoms, 196 k-points, 4 steps): 13 s on 16 vCPUs (AMD EPYC).", "Our DFT code, r²SCAN single point with band energies (10 atoms, 200 k-points, bands at 121 k-points): 15 s on 16 vCPUs (AMD EPYC).", "Our DFT code, r²SCAN single point with density of states (10 atoms, 147 k-points, 1,176-point k-mesh for the density of states): 20 s on 16 vCPUs (Intel Xeon).", "Our DFT code, r²SCAN+SOC single point with density of states (10 atoms, 147 k-points, 1,176-point k-mesh for the density of states): 41 s on 16 vCPUs (AMD EPYC).", "Together these used 55 vCPU-minutes."]}}